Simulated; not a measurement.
{"formula": "Ta5Si3", "space_group": "I4/mcm", "property": "Bader charges", "method": {"name": "r²SCAN, with Bader's analysis of the density", "program": "our DFT code", "known_error": "In our tests on over 100 crystals, our DFT code's and VASP's mean charges of an element differed by 0.01 e in the median, and by about 0.3 e at most, in perchlorates, where our DFT code's match a calculation with all the electrons."}, "notes": ["Sites are numbered by element in the order of the structure's list, and are given only where an element's atoms differ by 0.05 e or more.", "A Bader charge is not an oxidation state: in a salt it's usually smaller, and in an alloy it also counts how the atoms share the space.", "Our own script averages the atoms' charges, and gives any maximum of the density on a bond between two like atoms of a non-metal or metalloid to those atoms.", "Electrons between the atoms, as in an electride, count as an atom's unless the density has a maximum there.", "The values leave out spin–orbit coupling.", "The remaining notes are on the crystal's structure and ground state.", "A real form can lie above another if it is made at high pressure or temperature. DFT can also misrank two forms, as r²SCAN puts rutile above anatase, and hcp Co above bcc."], "caution": "The crystal's structure or ground state is in some doubt; see the notes after the results.", "structure": {"cell": {"a": 9.957, "c": 5.094}, "sites": [["Ta", "4b", 0, 0.5, 0.25], ["Ta", "16k", 0.075, 0.2198, 0], ["Si", "4a", 0, 0, 0.25], ["Si", "8h", 0.1653, 0.6653, 0]], "relaxed_in": "r²SCAN", "starting_structure": "a measured one from the Crystallography Open Database"}, "values": {"mean_charges_e": {"Ta": 0.76, "Si": -1.27}, "charges_of_unlike_sites_e": {"Ta1": 0.65, "Ta2": 0.79, "Si1": -1.22, "Si2": -1.29}, "mean_basin_volumes_Å3": {"Ta": 15.1, "Si": 17.0}}, "ground_state": {"method": "r²SCAN", "program": "our DFT code", "energy_above_hull_meV_per_atom": 53, "magnetic_order": "none"}, "notes_on_the_results": {"notes": ["The remaining notes are on the crystal's structure and ground state.", "The crystal lies 53 meV per atom above another structure of this formula, a measured one (COD 1528331) in space group I4/mcm too but with its atoms arranged differently.", "Spin–orbit coupling takes the ground state's density of states at the Fermi level from 0.42 to 0.33 per eV per atom."]}, "run_times": {"this_property": ["Our DFT code, r²SCAN single point with Bader charges (16 atoms, 360 k-points): 44 s on 4 vCPUs (AMD EPYC)."]}}